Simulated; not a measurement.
{"property": "capture of carriers at a defect's level", "host": "monoclinic HfO₂", "formula": "HfO2", "space_group": "P2_1/c", "defect": "Al on a site of Hf", "symbol": "Al_Hf", "level": "(0/-1)", "series": ["Capture at the levels of Al_Hf in monoclinic HfO₂", "Capture at the (0/-1) level of Al_Hf in monoclinic HfO₂, alone and with a neighbouring defect", "Capture at the (0/-1) level of defects on a site of Hf in monoclinic HfO₂", "Capture at the (0/-1) level of Al on a cation's site, in several hosts"], "method": "Every value is calculated by DFT, and not measured, in our plane-wave PAW DFT code. Each is under its method's name: the screened hybrid HSE06; DD-r²SCAN, which is r²SCAN with a share of 1/ε∞ = 0.22 of unscreened exact exchange; the middle-range hybrid HISS; or plain r²SCAN, whose gap is too narrow. The cell has 144 sites, on r²SCAN's lattice, with one mean-value k-point and smooth cutoffs centred on 510 eV (HSE06 and HISS) and 540 eV (DD-r²SCAN and r²SCAN). Each charge's start came from a search of many sites, shapes and spins in r²SCAN and HSE06, on an earlier build. HSE06 relaxed those starts. To find two states that a downhill path joins, one charge's structure is then given the other charge and relaxed. Each method relaxed both states at those spins, and followed each along the line through the minima, with closed shells kept unpolarised. Lower electronic states were searched for at both minima's structures, and not at the other points. The points take a looser SCF tolerance than the default, which moved a test's energy by under 0.2 meV. Where the carrier leaves its orbital on the defect, the difference of the two curves is extended as a straight line. Levels have Kumagai and Oba's correction (Phys. Rev. B 89, 195205), and count from that method's own band edges. The ions beyond the cell are added, as a second vibration that a point charge displaces, to the relaxation energies, Huang–Rhys factors, light, barriers and cross-sections. Cross-sections follow Alkauskas, Yan and Van de Walle (Phys. Rev. B 90, 075202), on each method's anharmonic curves. All take HSE06's electron–phonon coupling with the bands within 26 meV of the edge, uncorrected for the cell's charge, and a point charge's Sommerfeld factor at HSE06's harmonic mean mass. That analysis is by our own code. There is no spin–orbit coupling, dispersion term, vibrational entropy or narrowing of the gap by vibrations.", "lab_check": {"result": "This kind missed most of the marks that were set before it was compared with measurements. Only its levels passed. The figures are HSE06's, mostly for Si, Ge and GaN, and no gate oxide or silicon nitride was checked.", "levels": "Passed in HSE06 and DD-r²SCAN, and missed in the other two. 55 of 57 were found, and missed by 0.13 eV on average (10% of the gap), and by up to 0.67. DD-r²SCAN's missed by 0.13, HISS's by 0.18 and r²SCAN's by 0.28. Differences within a host missed by 0.14 eV, which is 90% of their mean size, though those over 0.2 eV had the right sign in 93% of pairs. The only three in oxides (Ga₂O₃ and ZnO) were all about 0.4 eV too shallow (34 to 71% of their depth). HSE06's gaps of GaN and AlN are 8% too narrow, and the other hybrids' 5 to 16% too wide. Oxides' gaps may be further off.", "relaxation_energies": "Missed. 20 were too large by 0.17 eV on average (53% of the measured mean), as an offset and not a factor, and the other hybrids' were larger still. In GaN about 0.07 eV of that comes from how the measured ones are defined. Changes within a host were good to 28%, and those over 0.1 eV had the right sign in 96% of pairs. Ten phonon energies were 37% too low, largely as they leave out the ions beyond the cell.", "light": "Missed. All 16 energies were too low, by 0.45 eV on average (17%; DD-r²SCAN's missed by 12% and HISS's by 11%) and by up to 1.3 in ZnO, though changes over 0.2 eV within a host all had the right sign. Ten widths in GaN were within 11% on average, but their order was unreliable.", "cross_sections": "Missed badly. 30 of 44 got a value. The 16 that release under three times their relaxation energy were off by a median factor of 10, and by up to 10⁵. The other 14 were off by a median factor of about 6,000, and by up to 10¹⁰ or more, nearly all too low, as were all 7 at attractive centres.", "barriers": "Missed. The cross-sections' own had a value for only 11, which missed by 0.02 eV on average, or as much as their size. Of the 16 classical barriers on the curves, 8 were under 0.1 eV, and the rest were 0.12 to 2.3 eV. So a high barrier or a small cross-section here doesn't show that the real capture is slow."}, "known_error": "A random sample, of 69 levels of 25 defects, was repeated in HSE06 in a cell about twice as large, at one k-point. In gaps over 2 eV the levels moved by 0.3% of the gap on average, the relaxation energies by 1.5% of their mean and the barriers by 5% of theirs. In narrower gaps those were 1.3%, 7% and 27%, the last mostly in a few cases. Cross-sections typically moved under twofold, but at worst by over 10⁵ (in Ge). By the later, fuller set of those repeats, about one in nine distances between the minima, and one in seven Huang–Rhys factors, moved by 10% or more. Searching 26 crossings in all coordinates changed their barriers by about 20% of their mean, and lowered 5 by over 0.1 eV. In a small cell, VASP's HSE06 repeated 172 sums of the two relaxation energies to 0.3% of their mean in the wider gaps, and to 0.5% in the narrower. In one more it ended in another electronic state, and was 55% higher. A barrier that rests on an extended curve is rough. Searching 61 defects again, with three times the random moves, found a lower state at 7 of their 183 stable charges (4%).", "definitions": "Q is the mass-weighted distance along the straight line from the higher charge's minimum (x = 0) to the lower's (x = 1). A charge's relaxation energy is its energy at the other's structure above its own minimum. Its phonon energy is from the cell's curvature along Q about that minimum, and its Huang–Rhys factor counts the phonons in its relaxation. A barrier on the curves is the least classical energy at which the two states meet, with the carrier at its band's edge. Tunnelling or a crossing off the line can make a real activation energy far lower, and a repulsive centre's field adds to it. Marcus's is (released − λ)²/4λ, for the mean relaxation energy λ, where the two are within twofold. A capture is inverted if it releases more than the final charge's relaxation energy. Light's energies are vertical ones, between the level and that band's edge. They're given where they lie in the gap and both charges keep the carrier on the defect, and don't show that it glows. A width is at half height, for a Gaussian. It takes one vibration along the line for all those in the cell, and so is narrower than they would give wherever soft and stiff ones both take part. A cross-section is for direct capture by many phonons alone, into one final structure, and is the coefficient over √(3kT/m), with the density-of-states mass. It leaves out capture through excited or hydrogen-like states, other vibrations, Auger capture and light, so a real one can be far larger. The carrier is taken to be in its band, though many oxides trap holes by themselves. A host's atom between the sites, with an empty site beside it, has sometimes just swung aside by about 1 Å, with its bonds whole. A small v is a vacancy.", "notes_with_values_in_HSE06_unless_they_name_another_method": ["In this host HSE06 traps a hole with no defect, about 0.11 eV from its band's edge. So a defect binds one only by as much as its level is deeper than that.", "Some of these results are doubtful; see the notes after them."], "band_gap_eV": {"HSE06": 5.72, "DD-r²SCAN": 6.58, "HISS": 6.58, "r²SCAN": 4.59}, "level_above_valence_band_eV": {"HSE06": 0.86, "DD-r²SCAN": 1.38, "HISS": 1.44, "r²SCAN": 0.2}, "distance_between_the_minima_u½Å": {"HSE06": 3.38, "DD-r²SCAN": 3.51, "HISS": 3.6, "r²SCAN": 2.46}, "longest_move_of_an_atom_Å": {"HSE06": 0.22, "DD-r²SCAN": 0.24, "HISS": 0.26, "r²SCAN": 0.15}, "part_of_each_relaxation_energy_from_ions_beyond_the_cell_eV": 0.28, "states": [{"charge": 0, "net_spin_μB": 1, "structure_in_HSE06": "One Al lies 0.37 Å from a 7-fold site of Hf, with 6 O at 1.84 to 2.10 Å.", "relaxation_is_a_rough_one_from_an_extended_curve_in": "HSE06, DD-r²SCAN and r²SCAN", "relaxation_energy_eV": {"HSE06": 1.08, "DD-r²SCAN": 1.35, "HISS": 1.5, "r²SCAN": 0.73}, "phonon_energy_meV": {"HSE06": 28, "DD-r²SCAN": 29, "HISS": 29, "r²SCAN": 20}, "Huang_Rhys_factor": {"HSE06": 32.0, "DD-r²SCAN": 41.0, "HISS": 45.0, "r²SCAN": 26.0}}, {"charge": -1, "net_spin_μB": 0, "structure_in_HSE06": "One Al lies on a 7-fold site of Hf, with 6 O at 1.85 to 2.13 Å.", "relaxation_energy_eV": {"HSE06": 1.42, "DD-r²SCAN": 1.5, "HISS": 1.59, "r²SCAN": 0.96}, "phonon_energy_meV": {"HSE06": 30, "DD-r²SCAN": 30, "HISS": 31, "r²SCAN": 32}, "Huang_Rhys_factor": {"HSE06": 41.0, "DD-r²SCAN": 44.0, "HISS": 46.0, "r²SCAN": 25.0}}], "electron_capture": {"reaction": "Al_Hf(0) + e⁻ → Al_Hf(-1)", "centre": "neutral", "energy_released_eV": {"HSE06": 4.86, "DD-r²SCAN": 5.2, "HISS": 5.14, "r²SCAN": 4.39}, "barrier_on_the_curves_eV": {"HSE06": "over 2.5", "DD-r²SCAN": "over 2.5", "HISS": "over 2.5"}, "Marcus's_barrier_eV": {"HSE06": "over 2.5", "DD-r²SCAN": "over 2.5", "HISS": 2.09, "r²SCAN": "over 2.5"}, "emitted_light_eV": {"HSE06": 3.44, "DD-r²SCAN": 3.7, "HISS": 3.55, "r²SCAN": 3.42}, "its_width_at_0_K_eV": {"HSE06": 0.55, "DD-r²SCAN": 0.56, "HISS": 0.57, "r²SCAN": 0.54}, "doubts_on_the_cross_section": "In HSE06 the capture releases over three times its relaxation energy, where one vibration gives far too little, and other routes usually take over. The coupling along the line is very weak, as it is where symmetry forbids it, so other vibrations, or a band just past the edge, may carry the capture.", "direct_multiphonon_cross_section_at_300_K_cm²": {"HSE06": "under 1e-24", "DD-r²SCAN": "under 1e-24", "HISS": "under 1e-24", "r²SCAN": "under 1e-24"}, "in_HSE06": {"coupling_eV_per_u½Å": 0.0008, "coupling_taken_at": "Al_Hf(0)", "Sommerfeld_factor_at_300_K": 1.0}}, "hole_capture": {"reaction": "Al_Hf(-1) + h⁺ → Al_Hf(0)", "centre": "attractive", "energy_released_eV": {"HSE06": 0.86, "DD-r²SCAN": 1.38, "HISS": 1.44, "r²SCAN": 0.2}, "barrier_rests_on_an_extended_curve_in": "HSE06, DD-r²SCAN, HISS and r²SCAN", "barrier_on_the_curves_eV": {"HSE06": 0.02, "DD-r²SCAN": 0.0, "HISS": 0.0}, "Marcus's_barrier_eV": {"HSE06": 0.03, "DD-r²SCAN": 0.0, "HISS": 0.0, "r²SCAN": 0.12}, "absorbed_light_that_frees_the_carrier_eV": {"HSE06": 2.28, "DD-r²SCAN": 2.88, "HISS": 3.02, "r²SCAN": 1.16}, "doubts_on_the_cross_section": "A value over 1.4e-14 cm² passes what s-wave scattering allows at 300 K, so it only shows that the capture is very fast.", "direct_multiphonon_cross_section_at_300_K_cm²": {"HSE06": 7.3e-13, "DD-r²SCAN": 1.2e-12, "HISS": 9.7e-13, "r²SCAN": 1.5e-14}, "its_range_among_the_hybrids_in_decades": 0.2, "in_HSE06": {"coupling_eV_per_u½Å": 0.042, "coupling_taken_at": "Al_Hf(0)", "Sommerfeld_factor_at_300_K": 15.0, "coefficient_at_300_K_cm³_per_s": 4.8e-06, "cross_section_cm²": {"150 K": 1.5e-12, "450 K": 4.6e-13}, "its_activation_energy_near_300_K_eV": -0.03}}, "agreement_between_methods": {"the_level_lies": {"in the gap's lower half": "HSE06, DD-r²SCAN, HISS and r²SCAN"}, "the_lower_barrier_on_the_curves_is": {"the hole's": "HSE06, DD-r²SCAN, HISS and r²SCAN"}, "the_electron's_capture_is": {"inverted": "HSE06, DD-r²SCAN, HISS and r²SCAN"}, "the_hole's_capture_is": {"not inverted": "HSE06, HISS and r²SCAN", "inverted": "DD-r²SCAN"}, "range_of_λ_among_the_hybrids_as_percent_of_its_mean": 21}, "atoms_in_HSE06": {"orbital_that_takes_the_carrier": "By Löwdin's projections at x = 0.5 and one k-point, which can make like atoms differ, it has 66% on O6 (mostly p), 6% on O1 (mostly p) and 5% on O7 (mostly p), and 3% on the half of the atoms that is furthest from the defect.", "bonds_and_near_distances_that_change_most_Å_from_0_to_-1": ["O2–Al1 1.924 → 2.130", "Hf2–O6 2.289 → 2.085", "O6–Al1 2.103 → 1.942", "Hf1–O6 2.289 → 2.134", "Hf2–O8 2.197 → 2.321", "Hf2–O9 2.102 → 2.225"], "columns": "atom | place at x = 0, in Å from the defect's middle | move to x = 1, in Å | moments at x = 0 and 1, in μB | Bader charges likewise", "nearest_atoms": ["Al1 | 0.00 0.00 0.00 | -0.11 0.17 0.09 | 0.01 0.00 | 2.59 2.59", "O1 | -1.64 -0.85 -0.02 | -0.02 0.00 -0.01 | 0.03 0.00 | -1.45 -1.46", "O2 | 1.06 -1.30 -0.94 | 0.00 0.01 0.02 | 0.00 0.00 | -1.48 -1.45", "O3 | -0.71 0.85 -1.57 | -0.02 0.01 -0.02 | 0.02 0.00 | -1.43 -1.44", "O4 | 0.68 -1.06 1.58 | -0.02 0.00 0.04 | 0.00 0.00 | -1.48 -1.47", "O5 | 1.49 1.25 -0.58 | 0.00 0.03 -0.02 | 0.01 0.00 | -1.48 -1.48", "O6 | -1.06 1.54 0.96 | 0.02 0.09 0.02 | 0.81 0.00 | -0.88 -1.47", "Hf1 | -0.34 2.41 2.96 | -0.03 -0.06 -0.08 | 0.00 0.00 | 2.76 2.76", "O7 | -1.57 0.91 3.58 | -0.02 -0.01 0.06 | 0.04 0.00 | -1.34 -1.36", "Hf2 | -2.92 2.85 0.71 | 0.16 -0.08 0.01 | 0.01 0.00 | 2.76 2.77", "O8 | -4.00 3.88 -0.91 | 0.02 -0.01 -0.01 | 0.00 0.00 | -1.41 -1.41", "O9 | -4.42 3.95 1.68 | 0.03 -0.02 0.00 | 0.00 0.00 | -1.40 -1.41"]}, "curves_in_HSE06": {"columns": "x | Q in u½Å | the cell's energy in eV above its own minimum, of Al_Hf(0) | of Al_Hf(-1). Brackets mark a point that the curve leaves out, as one charge's electrons are changing their state there or before it, and a dash one that wasn't obtained.", "points": ["-1.47 | -4.96 | 2.625 | 6.659", "-1.10 | -3.72 | 1.416 | 4.803", "-0.74 | -2.49 | 0.612 | 3.299", "-0.38 | -1.27 | 0.153 | 2.096", "0.00 | 0.00 | 0.000 | 1.134", "0.25 | 0.84 | 0.063 | 0.651", "0.50 | 1.69 | 0.240 | 0.296", "0.75 | 2.53 | 0.484 | 0.076", "1.00 | 3.38 | (0.663) | 0.000", "1.34 | 4.53 | (0.844) | 0.153", "1.67 | 5.64 | (1.291) | 0.619", "1.99 | 6.72 | – | 1.422", "2.31 | 7.80 | – | 2.626"]}, "host_crystal": {"primitive_cell_Å": ["5.1136 0.0000 -0.0068", "0.0000 5.1816 0.0000", "-0.8647 0.0000 5.2237"], "supercell_matrix": [[-1, 2, -1], [1, 2, 1], [2, -1, -1]], "nearest_image_Å": 12.4, "means_over_directions_in_r²SCAN": {"optical_permittivity": 4.55, "static_permittivity": 17.6, "mean_longitudinal_optical_phonon_meV": 83}, "masses_of_one_band_and_valley_in_HSE06": {"electron": {"density_of_states": 1.6, "harmonic_mean": 1.3}, "hole": {"density_of_states": 3.1, "harmonic_mean": 2.7}}}, "notes_on_the_results": {"notes_with_values_in_HSE06_unless_they_name_another_method": ["The search for starts, in HSE06 or r²SCAN, met a state well under its own lowest Al_Hf(0), at this charge or another, in which the host had rearranged further or another defect had formed. That state wasn't taken as a start.", "In HISS the carrier changes its orbital on the defect between the minima. The curves keep to one orbital, so barriers beyond that change are less sure."]}, "run_times": ["HSE06 relaxation and search for lower electronic states in our DFT code, 3 runs (144 atoms): 27 to 39 s each on one H100.", "HSE06 in our DFT code: both charges' relaxations, the points of both curves, and the searches for lower electronic states (144 atoms): 239 s on one H100.", "HSE06 relaxation of the perfect supercell, and band edges in the primitive cell, in our DFT code (144 atoms): 19 s on one H200.", "HSE06 electron–phonon couplings with the band edges in our DFT code (144 atoms): 174 s on one H100.", "DD-r²SCAN in our DFT code: both charges' relaxations, the points of both curves, and the searches for lower electronic states (144 atoms): 289 s on one H100.", "DD-r²SCAN relaxation of the perfect supercell, and band edges in the primitive cell, in our DFT code (144 atoms): 17 s on one H200.", "HISS in our DFT code: both charges' relaxations, the points of both curves, and the searches for lower electronic states (144 atoms): 284 s on one H100.", "HISS relaxation of the perfect supercell, and band edges in the primitive cell, in our DFT code (144 atoms): 49 s on one H200.", "r²SCAN in our DFT code: both charges' relaxations, the points of both curves, and the searches for lower electronic states (144 atoms): 1,261 s on 32 vCPUs (AMD EPYC 9755).", "r²SCAN relaxation of the perfect supercell, and band edges in the primitive cell, in our DFT code (144 atoms): 20 s on 32 vCPUs (AMD EPYC)."]}